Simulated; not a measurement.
{"formula": "GaAs", "space_group": "F-43m", "property": "an insulator's quasiparticle gap, as photoemission measures it", "method": {"name": "G₀W₀, starting from the crystal as relaxed in r²SCAN", "program": "dft", "settings": {"start": "PBE"}, "as_run": ["G₀W₀ from PBE, by the DFT code, on the structure that r²SCAN relaxed in the DFT code, with the screening's full dependence on frequency and without spin–orbit coupling or phonons."], "by_quantity": ["band gap, least direct gap: G₀W₀ from PBE"], "in_general": "One step of many-body perturbation theory corrects a starting functional's band edges for screened exchange and correlation. Excitons, phonons and spin–orbit coupling, which usually lower absorption edges, are left out. Started from r²SCAN it averaged 0.1 eV above 24 simple solids' measured gaps, and started from HSE06 0.3, scattering by 0.2. From r²SCAN, shallow filled d levels left gaps too narrow, by 1.4 eV in CuCl and 0.5 in ZnO, probably partly because our basis is incomplete. The DFT code calculates the quasiparticle levels. Our own scripts extrapolate them in plane waves and k-points, interpolate the corrections onto the crystal's denser bands, and for heavy atoms may estimate spin–orbit coupling from its effect in r²SCAN.", "caveats": ["One step of GW depends on its start. From PBE it usually leaves gaps too narrow, most with shallow filled d levels, or where it more than doubles PBE's gap."]}, "notes": ["G₀W₀ from PBE, by the DFT code, on the structure that r²SCAN relaxed in the DFT code, with the screening's full dependence on frequency and without spin–orbit coupling or phonons."], "structure": {"cell": {"a": 5.666}, "sites": [["Ga", "4a", 0, 0, 0], ["As", "4c", 0.25, 0.25, 0.25]], "relaxed_in": "r²SCAN", "starting_structure": "a measured one from the Crystallography Open Database"}, "values": {"band_gap_by_G₀W₀_from_PBE_in_eV": 1.2, "least_direct_gap_by_G₀W₀_from_PBE_in_eV": 1.2, "excess_of_the_least_direct_gap_over_the_band_gap_by_G₀W₀_from_PBE_in_eV": 0}, "notes_on_the_results": {"notes": ["Band gap by G₀W₀: 1.20 eV, direct, at Γ.", "In PBE, G₀W₀'s two edge states lie 0.47 eV apart. With bare exact exchange in place of PBE's exchange and correlation they would lie 5.5 eV apart, so screening takes back 4.3 eV. The quasiparticles' weights Z are 0.75 at the top and 0.77 at the bottom.", "Convergence: 1000 k-points, with the screening and the empty bands cut off at 100 eV, give an unconverged 1.30 eV. Extrapolating the mesh, from 512 and 1000 points, changes that by +0.03 eV. Extrapolating the basis, by runs with harder PAW files and cutoffs of up to 600 eV on a coarser mesh, changes it by −0.13 eV. The numerical error is about ±0.07 eV, mostly from the basis.", "Spin–orbit coupling narrows r²SCAN's gap by 0.10 eV."], "on_the_method": {"caveats": ["The numerical error is about ±0.07 eV, mostly from the basis."], "uncertainty_of_the_calculation": {"band gap": "0.07 eV"}}}, "run_times": {"this_calculation": ["G₀W₀@PBE quasiparticle energies with their ground state, 6 runs (2 atoms): from 2 s (2×2×2 k-mesh, 117 bands, 100 eV screening cutoff) to 5.4 min (2×2×2 k-mesh, 1,536 bands, 600 eV screening cutoff) on 4 vCPUs (AMD EPYC), summing to 12 min.", "G₀W₀@PBE quasiparticle energies with their ground state (2 atoms, 10×10×10 k-mesh, 117 bands, 100 eV screening cutoff): 12 min on 16 vCPUs (AMD EPYC).", "r²SCAN single point with band energies (2 atoms, 8×8×8 k-mesh, bands at 69 k-points): 8 s on 4 vCPUs (Intel Xeon).", "r²SCAN+SOC single point with band energies (2 atoms, 7×7×7 k-mesh, with a search for the band edges over many further k-points): 8 s on 4 vCPUs (Intel Xeon).", "Together these used 4.1 vCPU-hours."]}}